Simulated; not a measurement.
{"formula": "Ru3Ir5", "space_group": "Pmm2", "property": "plasma frequency and Fermi velocity", "method": {"name": "r²SCAN", "program": "The DFT code and BoltzTraP2 26.3.1", "known_error": "In our tests on 28 metals, its plasma frequencies missed the measured ones by 13% in the median and were mostly too high, most of all in the magnets Fe and FeSn, at 1.7 and 2.6 times the measured."}, "notes": ["BoltzTraP2 interpolated the bands from 5520 irreducible k-points. The sums over the Fermi surface are at 300 K, without spin–orbit coupling. The plasma frequency is Drude's, unscreened. All electrons are taken to have one mean free path λ, which isn't calculated. Correlations that make electrons heavier are left out."], "caution": "The crystal's structure or ground state is in some doubt; see the notes after the results.", "values": {"plasma_frequency_eV": 6.82, "rms_fermi_velocity_1e5_m_per_s": 5.15, "resistivity_times_mean_free_path_1e-16_ohm_m2": 6.03, "lowest_plasma_frequency_eV": 5.85, "highest_plasma_frequency_eV": 7.48, "resistivity_times_mean_free_path_along_best_axis_1e-16_ohm_m2": 5.05, "resistivity_times_mean_free_path_along_worst_axis_1e-16_ohm_m2": 8.91}, "structure": {"cell": {"a": 2.724, "b": 4.332, "c": 9.463}, "sites": [["Ru", "1a", 0, 0, 0], ["Ru", "1b", 0, 0.5, 0.1614], ["Ru", "1c", 0.5, 0, 0.2431], ["Ir", "1a", 0, 0, 0.4931], ["Ir", "1b", 0, 0.5, 0.6626], ["Ir", "1c", 0.5, 0, 0.7484], ["Ir", "1d", 0.5, 0.5, 0.4078], ["Ir", "1d", 0.5, 0.5, 0.9166]], "relaxed_in": "r²SCAN", "starting_structure": "a calculated one from the Alexandria database"}, "ground_state": {"method": "r²SCAN", "program": "dft", "energy_above_hull_meV_per_atom": 47, "magnetic_order": "none"}, "notes_on_the_results": {"notes": ["The plasma frequency is 7.48 eV along a, 7.03 along b and 5.85 along c, with a root mean square of 6.82. On their own k-mesh, these sums have 0.94 states per eV and atom at the Fermi level.", "The resistivity times λ is 5.05 × 10⁻¹⁶ Ω m² along b, 5.34 along a and 8.91 along c, with a harmonic mean of 6.03.", "The remaining notes are on the crystal's structure and ground state.", "Another structure of this formula, one from Alexandria in space group I-4m2, lies 36 meV per atom below the crystal."]}, "run_times": {"this_property": ["r²SCAN single point with band energies (8 atoms, 396 k-points, bands at 125 k-points): 38 s on 4 vCPUs (Intel Xeon).", "r²SCAN single point with band energies, 13 runs (8 atoms, 396 k-points): from 18 s (bands at 320 k-points) to 77 s (bands at 1,104 k-points) on 16 vCPUs (Intel Xeon), summing to 7.9 min.", "BoltzTraP2, band interpolation and Boltzmann transport, 4 runs (8 atoms, 14 bands): from 14 s (125 irreducible k-points) to 53 s (2,088 irreducible k-points) on 4 vCPUs (AMD EPYC), summing to 1.8 min.", "BoltzTraP2, band interpolation and Boltzmann transport (8 atoms, 14 bands, 5,520 irreducible k-points): 1.9 min on 32 vCPUs (Intel Xeon).", "Together these used 3.3 vCPU-hours."]}}